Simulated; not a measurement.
{"formula": "Ag5VO4F2", "space_group": "Amm2", "property": "refractive index and optical absorption", "method": {"name": "r²SCAN by independent particles, moved to HSE06's gap, without excitons, local fields, phonons or spin–orbit coupling", "program": "dft", "known_error": "In our tests on 54 crystals with direct gaps over 1.2 eV, it missed the refractive index measured below the gap by 3% on average, while Abbe numbers were about a quarter too high, and absorption near the edge was often only half the measured."}, "notes": ["The onsets share the error of HSE06's gap. In our tests on nine compounds of Cu with an early transition metal, HSE06 was usually too wide, by 0.3 eV on average, and in two such oxides of Ag it was within 0.25.", "The remaining notes are on the crystal's structure and ground state.", "r²SCAN puts Cu's and Ag's filled d levels too high, so such a compound's gap is typically 0.8 to 1.5 eV too narrow, and can close."], "structure": {"cell": {"a": 6.962, "b": 8.994, "c": 5.486}, "sites": [["Ag", "2a", 0, 0, 0], ["Ag", "8f", 0.2508, 0.1645, 0.3723], ["V", "2b", 0.5, 0, 0.8457], ["O", "4c", 0.3033, 0, 0.0364], ["O", "4e", 0.5, 0.1568, 0.6656], ["F", "4d", 0, 0.1875, 0.6635]], "relaxed_in": "r²SCAN", "starting_structure": "a calculated one from the Alexandria database"}, "values": {"refractive_index_at_long_wavelengths": 2.19, "electronic_permittivity": 4.8, "refractive_index_at_589_nm": 2.32, "refractive_index_at_589_nm_by_polarisation": {"along a": 2.34, "along b": 2.25, "along c": 2.38}, "birefringence_at_long_wavelengths": 0.081, "birefringence_at_589_nm": 0.127, "abbe_number": null, "onset_of_direct_absorption_at_1_per_μm_eV": 2.86, "onset_above_band_gap_eV": 0.86, "onset_of_direct_absorption_at_10_per_μm_eV": 3.29, "direct_absorption_at_589_nm_per_μm": 0, "efficiency_of_an_ideal_solar_cell_0.5_μm_thick_by_direct_absorption_percent": 4.9}, "ground_state": {"method": "r²SCAN", "program": "dft", "energy_above_hull_meV_per_atom": 24, "magnetic_order": "none"}, "notes_on_the_results": {"notes": ["Every transition is moved up by 1.10 eV, which makes the least direct gap 2.33 eV, as in HSE06. The band gap in HSE06 is 1.99 eV, and without phonons nothing is absorbed between the two.", "The transition across r²SCAN's least direct gap, at Γ, is forbidden or nearly so: its Kane energy 2|p|²/m is under 0.01 eV. No transition at that point up to 3.0 eV higher has a mean Kane energy of 1 eV.", "Direct absorption that is under 1 per μm, but can still matter in a thick piece, begins at the least direct gap of 2.33 eV.", "Some polarisation reaches 1 per μm at 2.82 eV, and at 2.94 eV all of them do, a spread of 0.11 eV. By axis, it is first reached at 2.87 eV along a, 2.94 eV along b and 2.82 eV along c.", "Up to 9 eV, the mean ε₂, smoothed, has peaks of 4.9 at 4.3 eV, 3.4 at 5.3 eV and 4.3 at 6.5 eV.", "The mean index rises by 0.1362 from 656 to 486 nm, for an Abbe number of 9.7, which doesn't count, since the crystal absorbs at or near those wavelengths.", "Sunlight (AM1.5G) offers 14.7 mA/cm² above the band gap of 1.99 eV, of which a film 500 nm thick on a mirror, with no reflection at its front, absorbs 3.2 by direct transitions. With only the radiative loss of a perfect absorber with that gap, a film's efficiency would be 4.9%. With so indirect a gap a real film also absorbs with a phonon's help, as silicon does, and could be far more efficient."]}, "run_times": {"this_property": ["HSE06 single point with band energies (12 atoms, 90 k-points, bands at 5 k-points): 35 s on 16 vCPUs (AMD EPYC).", "r²SCAN single point with independent-particle optics, 2 runs (12 atoms, 96 k-points): 24 s (1 k-point for the optics, 22 empty bands) and 3.1 min (42 empty bands) on 4 vCPUs (AMD EPYC).", "Together these used 23 vCPU-minutes."]}}